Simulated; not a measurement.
{"formula": "La2NiRh3", "space_group": "R-3m", "property": "electric field gradients and quadrupole couplings", "method": {"name": "r²SCAN", "program": "our DFT code", "known_error": "In our tests on 74 crystals, 83 quadrupole couplings of various elements lay typically 10% from the measured ones, and within 25% four times in five, though small ones can be far off."}, "notes": ["The gradients are for atoms at rest. Vzz is the tensor's principal value of largest size. A coupling is the size of eQVzz/h, for the isotope's tabulated quadrupole moment Q (Stone, IAEA, INDC(NDS)-0833, 2021).", "The gradient at Ni is less sure than the known error says. In our repeats of gradients over 0.3 × 10²¹ V/m² that passed our other checks, our DFT code's and VASP's sizes differed by over a quarter at 17 of 48 sites of Ni and 12 of 44 of Ir, against 4% of all others."], "caution": "Some of these results are doubtful; see the notes after them.", "structure": {"cell": {"a": 5.473, "c": 12.504}, "sites": [["La", "6c", 0, 0, 0.372], ["Ni", "3a", 0, 0, 0], ["Rh", "9d", 0.5, 0, 0.5]], "relaxed_in": "r²SCAN", "starting_structure": "a guess, made by putting other elements into another crystal's structure, and relaxing or resizing it with learned potentials"}, "values": {"sites": {"La": {"Vzz_1e21_V_per_m2": 2.09, "asymmetry": 0.0, "Vzz_axis": "along c (towards a neighbouring La)", "isotope": "139La", "quadrupole_coupling_size_MHz": 10.4, "highest_NQR_line_MHz": 2.23}, "Ni": {"Vzz_1e21_V_per_m2": -2.34, "asymmetry": 0.0, "isotope": "61Ni", "quadrupole_coupling_size_MHz": 9.16, "highest_NQR_line_MHz": 4.58}, "Rh": {"Vzz_1e21_V_per_m2": -10.6, "asymmetry": 0.4}}}, "ground_state": {"method": "r²SCAN", "program": "our DFT code", "energy_above_hull_meV_per_atom": 0, "magnetic_order": "none"}, "notes_on_the_results": {"notes": ["At Ni and Rh, a coarser mesh of k-points may change the gradient by up to a quarter, or by 0.04 × 10²¹ V/m² where it is small."]}, "run_times": {"this_property": ["Our DFT code, r²SCAN single point with electric field gradients (6 atoms, 16×16×16 k-mesh): 21 s on 16 vCPUs (AMD EPYC).", "Our DFT code, r²SCAN single point with electric field gradients (6 atoms, 12×12×12 k-mesh): 28 s on 4 vCPUs (AMD EPYC).", "Together these used 7.5 vCPU-minutes."]}}